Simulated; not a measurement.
{"formula": "C7H18N2O6", "space_group": "P2_1", "property": "band gap under pressure", "method": {"name": "r²SCAN+rVV10, from cells of slightly less and more volume with the shape and atoms relaxed, at 0 K", "program": "dft", "known_error": "In our tests of r²SCAN on nine mostly stiff crystals without moments, the gap's dE/d ln V was on average 1.0 eV from the measured one and its dE/dP 7 meV per GPa, though a soft crystal's error per GPa can be many times that."}, "notes": ["Its molecules, chains or layers are only weakly bound to one another, so the modulus, and any slope per GPa, is rough.", "The remaining notes are on the crystal's structure and ground state.", "In a crystal of molecules, the gap in r²SCAN+rVV10 was typically 35 to 45% narrower than by G₀W₀ in our tests."], "caution": "Some of these results are doubtful; see the notes after them.", "structure": {"cell": {"a": 8.117, "b": 7.088, "c": 9.641, "beta": 103.27}, "sites": [["C", "2a", 0.1142, 0, 0.1558], ["C", "2a", 0.1323, 0.8254, 0.2482], ["C", "2a", 0.2042, 0.1974, 0.3676], ["C", "2a", 0.2208, 0.0245, 0.4613], ["C", "2a", 0.239, 0.3144, 0.1356], ["C", "2a", 0.3133, 0.5615, 0.6237], ["C", "2a", 0.3577, 0.4086, 0.7429], ["H", "2a", -0.0187, 0.9161, 0.3851], ["H", "2a", -0.0126, 0.0613, 0.1394], ["H", "2a", 0.0391, 0.7197, 0.2004], ["H", "2a", 0.0781, 0.2604, 0.347], ["H", "2a", 0.1275, 0.7496, 0.4564], ["H", "2a", 0.1186, 0.3876, 0.1239], ["H", "2a", 0.1409, 0.9678, 0.0524], ["H", "2a", 0.1873, 0.0588, 0.5614], ["H", "2a", 0.2096, 0.0471, 0.8021], ["H", "2a", 0.2278, 0.8412, 0.8629], ["H", "2a", 0.2592, 0.766, 0.2622], ["H", "2a", 0.2583, 0.2697, 0.0323], ["H", "2a", 0.2984, 0.3016, 0.4155], ["H", "2a", 0.3431, 0.4048, 0.1879], ["H", "2a", 0.3495, 0.9693, 0.4845], ["H", "2a", 0.3591, 0.0864, 0.2438], ["H", "2a", 0.422, 0.5923, 0.9488], ["H", "2a", 0.4144, 0.7547, 0.057], ["O", "2a", 0.1456, 0.9345, 0.814], ["O", "2a", 0.1595, 0.5674, 0.5567], ["O", "2a", 0.2485, 0.2889, 0.7512], ["O", "2a", 0.3439, 0.672, 0.9845], ["O", "2a", 0.4294, 0.6631, 0.6025], ["O", "2a", 0.5042, 0.4225, 0.8243], ["N", "2a", 0.1057, 0.8724, 0.391], ["N", "2a", 0.238, 0.1458, 0.2265]], "relaxed_in": "r²SCAN+rVV10", "starting_structure": "a measured one from the Crystallography Open Database"}, "values": {"gap_slope_with_pressure_meV_per_GPa": -49.5, "gap_slope_with_log_volume_eV": 0.9, "least_direct_gap_slope_with_log_volume_eV": 0.68, "hydrostatic_bulk_modulus_GPa": 18.1}, "ground_state": {"method": "r²SCAN+rVV10", "program": "dft", "energy_above_hull_meV_per_atom": 115, "band_gap_eV": 4.07, "magnetic_order": "none"}, "notes_on_the_results": {"notes": ["With 2% less and more volume (steps of 0.02 in ln V), and the shape and atoms relaxed, the pressure changes by +0.39 and −0.33 GPa, which is a bulk modulus of 18.1 GPa. Each 1% of volume changes a by 0.21%, b by 0.02% and c by 0.75%, and the angles too.", "The r²SCAN+rVV10 gap changes by −17 meV when squeezed and by +19 meV when stretched, so dE/d ln V is 0.90 eV and dE/dP is −49.5 meV per GPa.", "The least direct gap changes by −13 meV when squeezed and by +14 meV when stretched, so its dE/d ln V is 0.68 eV and its dE/dP is −37.5 meV per GPa.", "A slope of under 1 eV in the volume is within the method's error, so even its sign is unsure."]}, "run_times": {"this_property": ["r²SCAN+rVV10 relaxation in a fixed cell, 9 runs (66 atoms, 80 k-points): from 38 s (1 step) to 2.4 min (7 steps) on 16 vCPUs (Intel Xeon), summing to 15 min.", "r²SCAN+rVV10 single point with band energies, 3 runs (66 atoms): from 30 s (24 k-points, bands at 42 k-points) to 36 s (18 k-points, bands at 43 k-points) on 16 vCPUs (Intel Xeon), summing to 98 s.", "Together these used 4.4 vCPU-hours."]}}